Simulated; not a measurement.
{"formula": "Na2Sr3ThS6", "space_group": "C2/m", "property": "band gap", "method": {"name": "HSE06, without phonons or spin–orbit coupling, but for the values that name the coupling", "program": "dft", "known_error": "In our tests on 150 semiconductors to which it gave 1 to 4 eV, HSE06 missed the measured gap by 0.3 eV on average, and was up to about 1 eV too narrow in ionic ones."}, "notes": ["The change that spin–orbit coupling makes to the gap is from HSE06 made self-consistent with it.", "Coordinates of k are in the reciprocal axes of the conventional cell."], "values": {"band_gap_eV": 3.54, "gap_type": "indirect", "valence_top_at": "Γ", "conduction_bottom_at": "zone-boundary point k = (0, 1, 0)", "least_direct_gap_eV": 3.77, "least_direct_gap_at": "zone-boundary point k = (0, 1, 0)", "band_gap_with_spin_orbit_eV": 3.5, "least_direct_gap_with_spin_orbit_eV": 3.74}, "structure": {"cell": {"a": 7.225, "b": 12.5, "c": 7.179, "beta": 109.43}, "sites": [["Na", "4g", 0, 0.1652, 0], ["Sr", "2c", 0, 0, 0.5], ["Sr", "4h", 0, 0.3281, 0.5], ["Th", "2b", 0, 0.5, 0], ["S", "4i", 0.2642, 0, 0.241], ["S", "8j", 0.2392, 0.3409, 0.2399]], "relaxed_in": "r²SCAN+rVV10", "starting_structure": "a calculated one from the Alexandria database"}, "ground_state": {"method": "r²SCAN+rVV10", "program": "dft", "energy_above_hull_meV_per_atom": 14, "band_gap_eV": 3.01, "band_gap_with_spin_orbit_eV": 2.97, "magnetic_order": "none"}, "run_times": {"this_property": ["HSE06 single point with band energies, 2 runs (12 atoms): 19 s (18 k-points, bands at 1 k-point) and 34 s (3×3×3 k-mesh, bands at 7 k-points) on 16 vCPUs (Intel Xeon).", "HSE06+SOC single point with band energies (12 atoms, 18 k-points, bands at 1 k-point): 1.9 min on 16 vCPUs (Intel Xeon).", "Together these used 45 vCPU-minutes."]}}